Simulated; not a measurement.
{"material": "amorphous SiO₂/largely crystalline HfO₂ with an oxide layer of 50% Ag and 50% Tl", "family": "dipole layers between amorphous silica and largely crystalline hafnia", "design": {"dopant": "Ag", "codopant": "Tl", "share": 50}, "added_cations_1e14_per_cm2": {"Ag": 3.63, "Tl": 3.63}, "method": "Learned potentials made this structure. NEP89 quenched the two films, and PET-MAD relaxed them, and then, with every mass set to 25 u, melted the middle of the stack at 5000 K, held it at 3200 K for 4.5 ps, cooled it to 1400 K in 9 ps and then to 100 K, and relaxed it. r²SCAN at 500 eV (PAW, Γ point, dipole correction) then relaxed it for up to 12 steps, towards 0.12 eV/Å. Atoms tagged 0 stayed where the potentials put them, and those tagged 2 moved as one body. The undoped stacks' and crystalline oxides' values were calculated beforehand in the DFT code, with the same PAW files. A threshold shift is the vacuum step of a blank, which is the same stack with a layer of HfO₂, less this stack's.", "check_against_measurements": "This method missed its check: for six elements, differences between mean shifts were 0.32 V off, where 0.25 was allowed and predicting no change gives 0.44. That supports a large change's direction, and not its size. The other quantities are unchecked. No measured shift was compared for Ag. No measured shift was compared for Tl.", "limits": "There is no silicon channel, gate metal or fixed charge, and the layer was put at the interface by hand. The potentials have no explicit long-range electrostatics. PET-MAD's energies favour large dipoles more than r²SCAN's do, so it probably exaggerates differences between layers. The slab's free faces can set its gap. The melt's height is fixed by an assumed volume for each oxide, which the added thickness mostly repeats.", "note": "This is one small glass. Its step scatters from glass to glass by 0.6 to 1.2 V, depending on the layer, so only the mean of many is a prediction. A state's shares are as the DFT code divides it among the atoms, and another division would give other shares.", "zero_of_the_shifts": "The blank only adds HfO₂ to HfO₂, which should shift nothing, yet its vacuum step lies 0.26 ± 0.05 V from that of the stack with no layer, for an unknown cause. So the zero of these shifts is unsure by about that much, and those from the blank were mostly more negative than the measured ones.", "threshold_shift_of_all_cells_V": {"mean": -0.949, "standard_error": 0.081, "cells": 123, "mean_from_the_stack_with_no_layer": -0.672}, "r2SCAN": {"vacuum_step_hafnia_less_silica_eV": -1.042, "slab_gap_eV": 2.902, "highest_filled_state_shares": {"O": 0.44, "Si": 0.01, "Hf": 0.03, "Ag": 0.37, "Tl": 0.16}, "lowest_empty_state_shares": {"O": 0.38, "Si": 0.03, "Hf": 0.05, "Ag": 0.35, "Tl": 0.19}, "threshold_shift_V": -0.819, "largest_force_left_eV_per_angstrom": 0.114, "dopants": {"Ag": {"effective_coordination_number": 2.55, "oxygen_bond_angstrom": 2.231, "share_of_its_oxygens_on_Si": 0.38, "share_of_its_oxygens_on_Hf": 0.62}, "Tl": {"effective_coordination_number": 3.32, "oxygen_bond_angstrom": 2.637, "share_of_its_oxygens_on_Si": 0.2, "share_of_its_oxygens_on_Hf": 0.8}}, "Si_O_Si_bridges": 46, "oxygens_on_one_Si": 4, "O_O_bonds": 0}, "structure_from_the_learned_potentials": {"cell_angstrom": [10.5, 10.5, 29.0], "elements": "O O O O Si O Si O O O O O Si O O Si Si Si O Si Si O O O Si O Si O O Si O O O Si O O O O O Si Si O O Si O O O O O Si Si O O O O O O Si Si O Si O O O Si Si O O Si O O Si O Hf Hf O O O O O O O O O O O O Hf O O Hf Hf O O O Hf Hf O O Hf O Hf Hf O Hf Hf Hf Hf O O Hf O Hf O O O O O O O O O O Hf O O O O Hf Hf Hf Hf O O O O Hf O Hf O O Hf O O Ag Tl Ag O Ag Tl O Tl Ag O O Tl", "tags": "010011110010000101000110111100010010000011101100100010111111000110101101212112222211122112221222111211121121112222121111211121222112122222212111111111111111", "positions_angstrom": [[7.958, 3.794, 7.798], [6.383, 8.615, 10.072], [5.118, 6.359, 5.498], [9.864, 5.05, 6.247], [3.09, 9.301, 9.826], [0.782, 3.062, 10.037], [3.377, 4.348, 11.206], [5.794, 10.08, 12.043], [9.252, 0.925, 7.949], [0.346, 1.408, 5.816], [4.863, 4.105, 11.748], [6.62, 9.999, 7.812], [1.799, 3.466, 8.76], [5.679, 4.941, 7.587], [5.818, 0.955, 5.639], [10.325, 7.73, 12.167], [1.825, 1.175, 6.494], [5.487, 8.571, 11.421], [1.164, 7.209, 6.705], [4.845, 2.131, 6.19], [5.746, 4.946, 5.954], [6.504, 3.642, 9.851], [6.672, 2.217, 12.034], [1.703, 10.051, 6.499], [0.925, 2.918, 11.661], [3.378, 7.964, 13.5], [7.58, 6.503, 11.8], [7.32, 4.907, 12.074], [5.318, 7.782, 7.827], [0.31, 5.913, 7.279], [3.46, 8.271, 6.153], [2.466, 3.281, 12.03], [8.858, 8.914, 8.978], [5.643, 9.071, 8.761], [3.953, 8.33, 10.862], [2.117, 8.838, 8.578], [7.311, 4.863, 5.489], [4.976, 3.59, 5.438], [1.847, 2.175, 7.782], [2.095, 8.552, 6.98], [9.24, 7.441, 9.505], [0.216, 9.299, 12.435], [7.709, 0.531, 10.266], [9.296, 1.217, 6.32], [8.832, 7.229, 12.602], [3.143, 3.98, 9.604], [4.357, 10.012, 9.079], [9.771, 6.56, 8.304], [8.033, 6.635, 10.24], [6.4, 3.652, 8.271], [5.002, 7.804, 6.227], [8.697, 2.614, 5.744], [10.471, 7.553, 10.571], [8.28, 0.032, 5.77], [10.27, 0.17, 10.136], [8.168, 0.277, 12.979], [2.993, 5.87, 11.654], [8.917, 0.023, 9.273], [7.16, 0.639, 11.826], [0.922, 6.833, 12.952], [6.719, 10.214, 6.174], [3.318, 1.574, 5.916], [5.481, 2.404, 7.7], [0.717, 1.366, 12.212], [0.708, 10.457, 11.386], [8.514, 4.124, 6.301], [2.204, 10.2, 10.825], [6.064, 8.851, 5.55], [6.386, 3.703, 11.444], [6.202, 7.323, 12.192], [1.253, 4.799, 8.011], [2.628, 6.628, 13.084], [6.274, 2.315, 21.739], [9.103, 9.151, 19.27], [7.739, 2.313, 23.131], [2.682, 7.727, 18.868], [10.28, 4.019, 19.828], [1.021, 5.816, 21.742], [1.021, 9.32, 21.738], [1.024, 2.319, 21.748], [8.997, 9.329, 21.541], [3.785, 7.569, 23.498], [7.298, 2.148, 18.37], [10.09, 2.223, 17.79], [8.192, 7.222, 18.27], [6.591, 4.061, 23.561], [3.748, 9.33, 21.542], [0.961, 0.655, 18.013], [7.678, 4.365, 19.455], [3.783, 4.067, 23.508], [5.161, 7.564, 22.032], [7.744, 5.812, 23.13], [2.129, 2.462, 18.216], [1.346, 7.568, 23.551], [8.999, 2.316, 21.549], [5.155, 0.566, 22.031], [0.561, 4.883, 14.246], [7.158, 4.558, 16.515], [4.591, 9.684, 17.615], [10.405, 0.569, 22.033], [4.998, 0.614, 19.857], [6.132, 0.551, 17.756], [3.82, 9.237, 19.398], [6.596, 7.564, 23.557], [3.793, 6.019, 19.324], [6.149, 4.002, 18.158], [7.744, 9.317, 23.128], [3.689, 2.137, 19.418], [9.962, 0.604, 19.84], [1.815, 0.373, 16.207], [2.493, 5.816, 23.128], [6.271, 9.315, 21.742], [2.492, 2.317, 23.136], [9.031, 4.068, 23.505], [2.237, 5.153, 18.427], [1.34, 0.566, 23.56], [5.117, 5.723, 17.911], [9.865, 5.389, 17.605], [4.988, 7.631, 19.981], [0.981, 3.709, 15.763], [9.03, 0.565, 23.506], [10.158, 7.508, 19.972], [4.699, 3.978, 19.856], [9.101, 5.842, 19.422], [6.588, 0.566, 23.557], [4.854, 2.356, 17.748], [3.782, 0.569, 23.504], [1.343, 4.07, 23.562], [10.408, 7.569, 22.029], [8.923, 2.443, 19.426], [8.23, 6.197, 16.39], [10.407, 4.065, 22.037], [7.437, 9.908, 18.667], [8.998, 5.818, 21.545], [9.036, 7.57, 23.498], [3.751, 5.814, 21.545], [2.492, 9.32, 23.126], [3.748, 2.321, 21.55], [5.156, 4.062, 22.036], [7.299, 7.638, 15.428], [6.272, 5.812, 21.746], [0.833, 3.981, 17.758], [9.585, 5.874, 14.977], [10.384, 9.453, 17.808], [5.609, 8.024, 16.674], [8.763, 9.472, 15.072], [2.736, 9.362, 14.968], [2.487, 5.49, 14.23], [5.667, 9.777, 14.429], [8.124, 2.333, 14.921], [6.67, 0.621, 15.872], [1.344, 7.483, 16.938], [0.469, 0.875, 14.532], [0.008, 3.831, 12.615], [2.421, 0.279, 19.367], [3.406, 2.416, 15.488]]}, "structure_after_r2SCAN": {"cell_angstrom": [10.5, 10.5, 29.0], "elements": "O O O O Si O Si O O O O O Si O O Si Si Si O Si Si O O O Si O Si O O Si O O O Si O O O O O Si Si O O Si O O O O O Si Si O O O O O O Si Si O Si O O O Si Si O O Si O O Si O Hf Hf O O O O O O O O O O O O Hf O O Hf Hf O O O Hf Hf O O Hf O Hf Hf O Hf Hf Hf Hf O O Hf O Hf O O O O O O O O O O Hf O O O O Hf Hf Hf Hf O O O O Hf O Hf O O Hf O O Ag Tl Ag O Ag Tl O Tl Ag O O Tl", "tags": "010011110010000101000110111100010010000011101100100010111111000110101101212112222211122112221222111211121121112222121111211121222112122222212111111111111111", "positions_angstrom": [[7.958, 3.794, 7.798], [6.398, 8.616, 10.056], [5.118, 6.359, 5.498], [9.864, 5.05, 6.247], [3.097, 9.294, 9.835], [0.763, 3.026, 9.99], [3.327, 4.244, 11.223], [5.867, 10.12, 12.005], [9.252, 0.925, 7.949], [0.346, 1.408, 5.816], [4.824, 4.042, 11.749], [6.62, 9.999, 7.812], [1.799, 3.466, 8.76], [5.679, 4.941, 7.587], [5.818, 0.955, 5.639], [10.257, 7.672, 12.17], [1.825, 1.175, 6.494], [5.52, 8.634, 11.414], [1.164, 7.209, 6.705], [4.845, 2.131, 6.19], [5.746, 4.946, 5.954], [6.48, 3.635, 9.848], [6.706, 2.213, 12.032], [1.703, 10.051, 6.499], [0.88, 2.817, 11.608], [3.081, 7.611, 13.701], [7.513, 6.499, 11.774], [7.258, 4.914, 12.054], [5.318, 7.782, 7.827], [0.31, 5.913, 7.279], [3.46, 8.271, 6.153], [2.427, 3.136, 11.988], [8.858, 8.914, 8.978], [5.643, 9.071, 8.761], [3.967, 8.366, 10.914], [2.117, 8.838, 8.578], [7.311, 4.863, 5.489], [4.976, 3.59, 5.438], [1.847, 2.175, 7.782], [2.095, 8.552, 6.98], [9.211, 7.43, 9.501], [0.27, 9.205, 12.424], [7.722, 0.57, 10.216], [9.296, 1.217, 6.32], [8.734, 7.262, 12.585], [3.138, 3.952, 9.603], [4.357, 10.012, 9.079], [9.771, 6.56, 8.304], [7.991, 6.624, 10.218], [6.4, 3.652, 8.271], [5.002, 7.804, 6.227], [8.697, 2.614, 5.744], [10.429, 7.492, 10.582], [8.28, 0.032, 5.77], [10.29, 0.102, 10.12], [8.305, 0.25, 12.845], [2.845, 5.716, 11.732], [8.93, 0.019, 9.268], [7.206, 0.646, 11.791], [0.693, 6.649, 13.0], [6.719, 10.214, 6.174], [3.318, 1.574, 5.916], [5.481, 2.404, 7.7], [0.689, 1.297, 12.192], [0.71, 10.402, 11.385], [8.514, 4.124, 6.301], [2.211, 10.19, 10.822], [6.064, 8.851, 5.55], [6.36, 3.681, 11.442], [6.156, 7.34, 12.175], [1.253, 4.799, 8.011], [2.35, 6.295, 13.192], [5.472, 1.514, 21.54], [8.333, 8.359, 19.072], [6.937, 1.511, 22.932], [1.886, 6.968, 18.705], [9.435, 3.242, 19.642], [0.219, 5.014, 21.543], [0.219, 8.518, 21.539], [0.222, 1.517, 21.549], [8.195, 8.527, 21.342], [2.983, 6.768, 23.298], [6.511, 1.387, 18.085], [9.266, 1.509, 17.583], [7.41, 6.478, 18.073], [5.789, 3.259, 23.362], [2.946, 8.528, 21.343], [0.139, -0.057, 17.87], [6.839, 3.57, 19.267], [2.981, 3.266, 23.309], [4.359, 6.762, 21.833], [6.941, 5.011, 22.931], [1.272, 1.749, 18.182], [0.544, 6.766, 23.351], [8.197, 1.515, 21.35], [4.353, -0.236, 21.832], [0.118, 4.61, 14.225], [6.353, 3.876, 16.352], [3.836, 8.87, 17.393], [9.603, -0.233, 21.834], [4.232, -0.191, 19.663], [5.346, -0.252, 17.515], [3.077, 8.454, 19.191], [5.794, 6.762, 23.358], [2.957, 5.227, 19.171], [5.332, 3.2, 17.954], [6.942, 8.515, 22.928], [2.908, 1.331, 19.223], [9.171, -0.161, 19.628], [0.842, -0.098, 16.0], [1.691, 5.014, 22.928], [5.468, 8.513, 21.543], [1.69, 1.515, 22.937], [8.229, 3.266, 23.306], [1.337, 4.444, 18.376], [0.537, -0.236, 23.361], [4.188, 4.86, 17.686], [9.026, 4.599, 17.416], [4.21, 6.816, 19.774], [0.393, 3.24, 15.6], [8.228, -0.237, 23.307], [9.352, 6.7, 19.776], [3.922, 3.18, 19.66], [8.261, 5.054, 19.229], [5.786, -0.236, 23.357], [4.042, 1.546, 17.537], [2.979, -0.233, 23.305], [0.541, 3.268, 23.363], [9.606, 6.767, 21.83], [8.096, 1.679, 19.224], [7.472, 5.502, 16.175], [9.605, 3.263, 21.837], [6.699, 9.16, 18.425], [8.196, 5.017, 21.346], [8.233, 6.768, 23.299], [2.949, 5.012, 21.346], [1.69, 8.518, 22.927], [2.946, 1.519, 21.351], [4.353, 3.26, 21.837], [6.46, 6.921, 15.324], [5.47, 5.01, 21.546], [0.039, 3.256, 17.582], [8.931, 5.371, 14.81], [9.662, 8.668, 17.647], [4.696, 6.826, 16.727], [7.954, 8.763, 15.117], [1.974, 8.891, 15.043], [2.103, 5.113, 14.258], [4.8, 8.704, 14.539], [7.395, 1.784, 15.108], [5.899, -0.256, 15.642], [0.627, 6.772, 16.787], [-0.602, 0.341, 14.392], [-0.123, 3.729, 12.471], [1.678, -0.511, 19.107], [2.585, 1.705, 15.164]]}, "run_times": ["melt and quench of 2 cells with the learned potential PET-MAD, 64 runs (156 atoms): 1,989 to 6,281 s each on 4 vCPUs (AMD EPYC, Intel Xeon).", "r²SCAN relaxation, 124 runs (156 atoms): 122 to 889 s each on 16 vCPUs (AMD EPYC, Intel Xeon).", "HSE06 single point, 4 runs (156 atoms): 450 to 810 s each on 16 vCPUs (AMD EPYC, Intel Xeon)."]}